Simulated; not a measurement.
{"formula": "NiPd2Cu3", "space_group": "P4/mmm", "property": "relaxed structure and formation energy", "method": {"name": "r²SCAN", "program": "dft", "known_error": "On magnetic metals in our tests, it missed measured formation enthalpies by 0.08 eV per atom and volumes by 2% on average. Its competing phases and elements may have used any of our builds. Put on one zero, their energies agreed within 0.13 meV per atom in nine of ten, but about one magnetic run in fifty ended in another state."}, "notes": ["A learned potential took the relaxation's first steps, and DFT finished it. No distortion of lower symmetry was looked for, except any that an order of spins or orbitals brings, so the crystal may be unstable against one.", "The hull is built from a list of measured and predicted phases of these elements, in the same method. Most of those were relaxed by a learned potential and then loosely by DFT, which in a few left the potential's cell as it was.", "In our tests the cohesive energies of 22 transition metals missed by 0.4 eV per atom on average, and a compound carries its elements' errors in proportion.", "The states at the Fermi level are averaged over about 0.1 eV.", "A label such as Cu1 counts that element's sites, in the structure's order.", "The formation energy is relative to ferromagnetic fcc Ni, fcc Pd (ferromagnetic in r²SCAN, unlike the real metal; the moments lower that metal by about 10 meV per Pd atom) and fcc Cu.", "Our list of phases has no other structure of this formula, so none was compared.", "r²SCAN can give a metal moments that are too large, or that the real one lacks, and can choose the wrong order."], "caution": "Some of these results are doubtful; see the notes after them.", "values": {"formation_energy_eV_per_atom": -0.041, "energy_above_hull_meV_per_atom": 57, "cohesive_energy_eV_per_atom": 4.13, "band_gap_eV": 0.0, "states_at_fermi_level_per_eV_per_atom": 0.47, "unenhanced_sommerfeld_coefficient_mJ_per_K2_per_mol_of_atoms": 1.11, "density_g_per_cm3": 10.23, "volume_Å3_per_atom": 12.5, "magnetic_order": "antiferromagnetic", "kind_of_order_is_decided_in_this_method": false, "net_moment_μB_per_formula_unit": 0.0, "dimensions_of_bonding": 3, "is_polar": false, "nearest_neighbours_Å": {"Ni–Cu": 2.44, "Pd–Cu": 2.58}, "neighbours": {"Ni": "8 Cu at 2.44 Å and 2 Pd at 2.84 Å", "Pd": "8 Cu at 2.58 Å, 1 Ni at 2.84 Å and 4 Pd at 2.92 Å", "Cu1": "8 Pd at 2.58 Å and 4 Cu at 2.92 Å", "Cu2": "4 Ni at 2.44 Å, 4 Pd at 2.58 Å and 5 Cu (1 at 2.59 and 4 at 2.92 Å)"}, "shortest_distances_of_other_pairs_Å": {"Ni–Ni": 2.92}, "lowest_mixture_of_other_formulas": [{"formula": "Pd3Cu4", "space_group": "R-3", "share_of_atoms": 0.7, "formation_energy_eV_per_atom": -0.121, "structure_is_from": "Alexandria"}, {"formula": "Ni", "share_of_atoms": 0.167}, {"formula": "PdCu3", "space_group": "P4/mmm", "share_of_atoms": 0.133, "formation_energy_eV_per_atom": -0.102, "structure_is_from": "the Materials Project"}], "energy_above_that_mixture_meV_per_atom": 57}, "structure": {"cell": {"a": 2.923, "c": 8.776}, "sites": [["Ni", "1a", 0, 0, 0], ["Pd", "2g", 0, 0, 0.3233], ["Cu", "1d", 0.5, 0.5, 0.5], ["Cu", "2h", 0.5, 0.5, 0.1476]], "relaxed_in": "r²SCAN", "before_relaxation": {"source": "a calculated one from the Alexandria database", "space_group": "P4/mmm", "cell": {"a": 2.927, "c": 9.078}, "sites": [["Ni", "1a", 0, 0, 0], ["Pd", "2g", 0, 0, 0.3231], ["Cu", "1d", 0.5, 0.5, 0.5], ["Cu", "2h", 0.5, 0.5, 0.1474]]}}, "notes_on_the_results": {"notes": ["The magnetic order is undecided, since the lowest states are too close to rank with confidence."]}, "run_times": {"relaxation_and_ground_state": ["The learned potential PET-OMat, first guess at the structure, which DFT may not use (6 atoms): 11 s on 4 vCPUs (AMD EPYC).", "r²SCAN single point, 11 runs: from 9 s (6 atoms, 128 k-points, spin-polarised) to 34 s (12 atoms, 392 k-points, spin-polarised, light settings) on 4 vCPUs (AMD EPYC), summing to 3.4 min.", "r²SCAN single point, 7 runs (spin-polarised): from 13 s (12 atoms, 300 k-points, light settings) to 57 s (24 atoms, 192 k-points, light settings) on 16 vCPUs (AMD EPYC), summing to 3.8 min.", "r²SCAN relaxation, 2 runs (spin-polarised): 12 s (6 atoms, 486 k-points, 6 steps) and 33 s (12 atoms, 576 k-points, 5 steps) on 16 vCPUs (AMD EPYC).", "r²SCAN single point with band energies (12 atoms, 576 k-points, bands at 169 k-points, spin-polarised): 37 s on 16 vCPUs (AMD EPYC).", "Together these used 96 vCPU-minutes."]}}